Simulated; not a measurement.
{"material": "amorphous Zr₅₀N₃₁Al₁₉", "nominal_atomic_percent": {"Al": 19.0, "N": 31.0, "Zr": 50.0}, "how_its_cells_were_made": "The learned potential PET-MAD-S 1.6 cooled 6 melts of about 100 atoms (starting temperature 3400 to 3700 K) at 75 to 82 K/ps, with its pressure corrected to DFT's, to 45% of their starting temperature, and then to 300 K in a few ps. VASP, in r²SCAN at one k-point, without spin, then relaxed each glass's atoms and volume at 0 K. Springs keep nitrogen atoms from pairing while a cell is hot, so a real melt might lose that nitrogen as gas. So fast a quench leaves more disorder than a real glass has, and the composition may really crystallise or unmix.", "cell": "Number 3 of 6. One cell's values scatter about the glass's.", "atoms_in_the_cell": {"Al": 19, "N": 31, "Zr": 50}, "structure": {"method": "A learned potential's quench, relaxed in r²SCAN by VASP.", "cubic_cell_side_angstrom": 11.733, "positions_angstrom": {"Al": [[2.85, 10.3, 9.09], [0.6, 4.72, 7.94], [1.84, 9.67, 4.31], [2.26, 2.6, 7.1], [6.14, 10.76, 6.03], [6.08, 1.63, 5.73], [1.88, 10.33, 11.6], [6.2, 5.48, 6.67], [6.11, 3.92, 4.68], [5.51, 7.93, 4.34], [5.93, 10.4, 3.15], [4.48, 8.96, 11.24], [6.72, 8.18, 6.77], [3.94, 11.37, 4.64], [10.21, 8.95, 11.52], [1.49, 10.63, 6.89], [0.18, 9.88, 9.34], [8.3, 3.05, 3.54], [5.79, 10.99, 0.59]], "N": [[3.74, 2.36, 2.67], [4.82, 3.15, 10.33], [2.39, 4.59, 4.26], [9.19, 1.73, 7.12], [0.85, 5.84, 6.15], [2.09, 2.4, 10.74], [5.63, 0.91, 9.11], [7.97, 10.58, 9.23], [6.03, 6.38, 3.23], [9.63, 7.72, 4.61], [3.88, 6.02, 10.09], [8.63, 1.71, 10.14], [10.17, 4.68, 10.55], [10.55, 4.31, 7.13], [10.88, 1.17, 5.0], [4.79, 4.96, 1.14], [9.84, 10.11, 3.24], [8.52, 6.2, 2.09], [11.42, 3.3, 1.35], [1.01, 0.93, 2.57], [3.1, 7.28, 7.55], [7.53, 4.0, 11.65], [9.48, 10.51, 6.17], [8.38, 1.19, 3.05], [4.9, 1.03, 0.6], [10.29, 0.62, 0.88], [1.08, 6.35, 11.16], [10.26, 7.3, 7.85], [11.45, 6.59, 2.5], [2.57, 6.95, 2.3], [7.05, 6.55, 10.0]], "Zr": [[5.77, 5.07, 10.87], [3.87, 0.92, 10.44], [11.7, 10.65, 2.11], [3.0, 4.06, 9.46], [8.67, 5.93, 11.6], [9.76, 7.95, 2.42], [0.67, 1.35, 0.37], [6.01, 1.56, 2.58], [0.85, 7.79, 7.21], [6.8, 4.63, 1.9], [10.43, 6.3, 5.99], [3.5, 8.85, 2.31], [8.71, 0.66, 5.12], [8.54, 11.17, 1.88], [0.27, 3.67, 5.33], [9.49, 2.93, 0.13], [1.55, 3.23, 2.63], [5.09, 7.06, 8.73], [10.33, 4.82, 2.66], [8.15, 9.39, 4.62], [8.32, 6.24, 8.35], [8.53, 3.67, 6.32], [4.06, 0.45, 7.37], [3.64, 2.73, 4.72], [3.11, 0.36, 2.06], [1.04, 1.26, 9.19], [3.79, 8.95, 6.46], [5.39, 3.09, 8.1], [11.04, 6.8, 9.85], [7.67, 0.84, 8.32], [0.76, 7.71, 1.05], [10.63, 1.69, 2.89], [10.13, 2.97, 8.83], [2.98, 5.46, 6.46], [3.12, 6.1, 0.36], [1.2, 0.75, 4.76], [9.28, 9.32, 8.0], [10.8, 0.29, 7.08], [9.77, 11.68, 10.57], [6.64, 7.88, 1.76], [1.22, 6.49, 3.96], [6.62, 2.07, 11.03], [7.89, 6.34, 4.33], [0.59, 4.22, 11.23], [7.55, 8.63, 10.49], [3.74, 3.08, 0.63], [4.07, 5.56, 3.11], [10.97, 9.48, 5.02], [2.26, 7.49, 9.63], [5.74, 10.33, 8.98]]}}, "density": {"method": "The volume that VASP's r²SCAN gave after the learned potential's quench.", "known_error": "Against 31 measured amorphous metals it was 3% high on average, and its root-mean-square error in a change was 9%.", "g_per_cm3": 5.66}, "resistivity": {"method": "Calculated by the Kubo–Greenwood formula, in r²SCAN without spin, by our plane-wave PAW DFT code, at 500 eV on a shifted 3×3×3 mesh. The formula's delta function is broadened to a half-width of 0.1 eV at 1/e of its height. The conductivity is averaged over the axes. The structure is VASP's relaxed one, with no thermal motion, so the temperature enters only by the Fermi function. Spin–orbit coupling, localisation beyond the cell, and a real sample's impurities, voids and surfaces are left out.", "known_error": "It narrowly missed our bar on 93 measured amorphous metals with under 40% of Mn, Fe and Co. It was about 10% low on average, and the root-mean-square error of the logarithm was 26% (32% among films), against 53% for one constant. By a split made afterwards, the 71 that are based on transition metals give 21% against 28%, with 83% of clearly different pairs in the right order, where our bar is 85%. All ten that measure over 300 µΩ cm came out at 0.4 to 0.7 of that. Only one of the 93 held nitrogen, and none was a boride or phosphide of an early transition metal.", "cautions": ["Some of these results are doubtful; see the notes after them."], "at_300_k_microohm_cm": 296.0, "at_other_broadenings_microohm_cm": {"0.05 eV": 354.0, "0.2 eV": 272.0, "0.4 eV": 256.0}, "notes_on_the_results": {"cautions": ["In this cell, the program found no broadening at which the conductivity is level at 300 K.", "The ten checked alloys that were calculated at over 200 µΩ cm came out at 0.5 to 1.4 of their measured values, and mostly too low."]}}, "density_of_states": {"method": "Our sums over the same levels, in r²SCAN without spin, by our plane-wave PAW DFT code, each broadened by exp(−x²/s²) with s = 0.15 eV, and counting both spins.", "known_error": "It wasn't checked against measurements. A measured Sommerfeld coefficient is larger than the bare one, by the electrons' coupling to vibrations and spins.", "at_the_fermi_level_per_ev_and_atom": 0.41}, "run_times": ["r²SCAN ground state and Kubo–Greenwood sums in our DFT code (100 atoms): 156 s on 16 vCPUs (AMD EPYC)."]}